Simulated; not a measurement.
{"formula": "NaCaB5O6(OH)6·5H2O", "space_group": "P-1", "property": "Bader charges", "method": {"name": "r²SCAN+rVV10, with Bader's analysis of the density", "program": "our DFT code", "known_error": "In our tests on over 100 crystals, our DFT code's and VASP's mean charges of an element differed by 0.01 e in the median, and by about 0.3 e at most, in perchlorates, where our DFT code's match a calculation with all the electrons."}, "notes": ["Sites are numbered by element in the order of the structure's list, and are given only where an element's atoms differ by 0.05 e or more.", "A Bader charge is not an oxidation state: in a salt it's usually smaller, and in an alloy it also counts how the atoms share the space.", "Our own script averages the atoms' charges, and gives any maximum of the density on a bond between two like atoms of a non-metal or metalloid to those atoms.", "The remaining notes are on the crystal's structure and ground state.", "The gap in r²SCAN+rVV10 is typically 20 to 30% too narrow, by our tests."], "structure": {"cell": {"a": 6.563, "b": 8.67, "c": 12.661, "alpha": 105.46, "beta": 90.37, "gamma": 108.47}, "sites": [["Na", "2i", 0.2472, 0.4759, 0.0006], ["Ca", "2i", 0.3014, 0.1427, 0.527], ["H", "2i", 0.0295, 0.7867, 0.5538], ["H", "2i", 0.0931, 0.5844, 0.8427], ["H", "2i", 0.0644, 0.0836, 0.7097], ["H", "2i", 0.0957, 0.0999, 0.919], ["H", "2i", 0.1255, 0.1452, 0.1085], ["H", "2i", 0.1158, 0.4009, 0.3254], ["H", "2i", 0.1289, 0.8226, 0.8168], ["H", "2i", 0.184, 0.4352, 0.6322], ["H", "2i", 0.2953, 0.0751, 0.7311], ["H", "2i", 0.3352, 0.1877, 0.9724], ["H", "2i", 0.2902, 0.5774, 0.4823], ["H", "2i", 0.3239, 0.8035, 0.0904], ["H", "2i", 0.3289, 0.7988, 0.9634], ["H", "2i", 0.4308, 0.5359, 0.6444], ["H", "2i", 0.3935, 0.3608, 0.8022], ["H", "2i", 0.4922, 0.4449, 0.1797], ["B", "2i", 0.1022, 0.6481, 0.2269], ["B", "2i", 0.2206, 0.7628, 0.4279], ["B", "2i", 0.2119, 0.1893, 0.2755], ["B", "2i", 0.3338, 0.9479, 0.2992], ["B", "2i", 0.4256, 0.8239, 0.7701], ["O", "2i", 0.0036, 0.4844, 0.8642], ["O", "2i", 0.0619, 0.1108, 0.1722], ["O", "2i", 0.0738, 0.8408, 0.4949], ["O", "2i", 0.093, 0.6241, 0.3296], ["O", "2i", 0.1474, 0.317, 0.3539], ["O", "2i", 0.1866, 0.1897, 0.9813], ["O", "2i", 0.2103, 0.7982, 0.2083], ["O", "2i", 0.2104, 0.0634, 0.3317], ["O", "2i", 0.2186, 0.148, 0.7133], ["O", "2i", 0.2385, 0.7617, 0.8165], ["O", "2i", 0.32, 0.4322, 0.6024], ["O", "2i", 0.3378, 0.6988, 0.4943], ["O", "2i", 0.3822, 0.8961, 0.3938], ["O", "2i", 0.3939, 0.7734, 0.0229], ["O", "2i", 0.4324, 0.2643, 0.2419], ["O", "2i", 0.4633, 0.9704, 0.7426], ["O", "2i", 0.4847, 0.4645, 0.8557]], "relaxed_in": "r²SCAN+rVV10", "starting_structure": "a measured one from the Crystallography Open Database"}, "values": {"mean_charges_e": {"Na": 0.89, "Ca": 1.66, "H": 0.63, "B": 2.43, "O": -1.46}, "charges_of_unlike_sites_e": {"H1": 0.63, "H2": 0.65, "H3": 0.63, "H4": 0.63, "H5": 0.63, "H6": 0.6, "H7": 0.66, "H8": 0.62, "H9": 0.64, "H10": 0.64, "H11": 0.62, "H12": 0.65, "H13": 0.62, "H14": 0.62, "H15": 0.63, "H16": 0.62, "O1": -1.49, "O2": -1.42, "O3": -1.45, "O4": -1.62, "O5": -1.42, "O6": -1.28, "O7": -1.62, "O8": -1.61, "O9": -1.29, "O10": -1.48, "O11": -1.26, "O12": -1.43, "O13": -1.62, "O14": -1.28, "O15": -1.62, "O16": -1.62, "O17": -1.28}, "mean_basin_volumes_Å3": {"Na": 8.2, "Ca": 11.6, "H": 1.8, "B": 1.3, "O": 16.0}}, "ground_state": {"method": "r²SCAN+rVV10", "program": "our DFT code", "energy_above_hull_meV_per_atom": 0, "magnetic_order": "none"}, "run_times": {"this_property": ["Our DFT code, r²SCAN+rVV10 single point with Bader charges (80 atoms, 64 k-points): 76 s on 16 vCPUs (AMD EPYC)."]}}